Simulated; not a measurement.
{"formula": "CaCuSeF", "space_group": "P4/nmm", "property": "vacancy", "of": {"defect": "Ca vacancy", "charge": 0}, "method": {"name": "r²SCAN supercell, relaxed in a fixed cell", "program": "dft", "known_error": "In 25 pure metals the vacancy's energy was 0.3 eV from the measured one on average and up to 1.1 eV off, and five vacancies other than O's in compounds with a gap were 0.2 to 1.1 eV too low; no alloy or metallic compound was checked, and of magnetic compounds only two oxides, whose O vacancies were 0.3 and 0.9 eV too high."}, "notes": ["It is in a supercell of 64 atoms that repeats every 11.0 Å.", "In the compound the chemical potential of Ca is at most its element's, and wherever it is lower, the vacancy costs less by as much.", "Only the neutral defect was calculated, though in a crystal with a gap a charged one may cost less.", "The remaining notes are on the crystal's structure and ground state.", "r²SCAN puts Cu's and Ag's filled d levels too high, so such a compound's gap is typically 0.6 to 1.1 eV too narrow, and can close."], "caution": "Some of these results are doubtful; see the notes after them.", "values": {"formation_energy_with_its_atom_put_in_its_element_eV": 4.91, "the_same_with_no_atom_moved_eV": 5.88, "element_as": "fcc Ca (space group Fm-3m)", "change_of_net_moment_muB": 0.0}, "structure": {"origin_choice": 2, "cell": {"a": 3.885, "c": 8.652}, "sites": [["Ca", "2c", 0.25, 0.25, 0.3488], ["Cu", "2a", 0.75, 0.25, 0], ["Se", "2c", 0.25, 0.25, 0.8177], ["F", "2b", 0.75, 0.25, 0.5]], "relaxed_in": "r²SCAN", "starting_structure": "a calculated one, made by putting other elements into a structure from the Materials Project or the Crystallography Open Database and relaxing it with the learned potential PET-OMat"}, "ground_state": {"method": "r²SCAN", "program": "dft", "energy_above_hull_meV_per_atom": 11, "magnetic_order": "none"}, "notes_on_the_results": {"notes": ["Relaxing moves the nearest atoms: 4 F by 0.20 Å outwards.", "The crystal's gap in r²SCAN is 1.82 eV, and the vacancy leaves 2.0 empty states about 0.1 eV above the valence band.", "Many real oxides, nitrides and halides trap a hole on one or two anions beside a cation's vacancy, and a functional without exact exchange tends to spread it. So such a vacancy's empty levels may lie much deeper in the gap, and nothing here shows that it is a shallow acceptor.", "A learned potential (PET-OMat) gave DFT its first guess, and found no other low minimum by pushing the atoms around this vacancy. Two further starting structures for DFT had a new bond between two of the vacancy's anions. Those gave no clearly lower form."]}, "run_times": {"this_property": ["The learned potential PET-OMat, relaxations of a supercell with a vacancy (63 atoms, 1 defect position): 36 s on 16 vCPUs (AMD EPYC).", "r²SCAN relaxation in a fixed cell, 4 runs (2×2×2 k-mesh): from 21 s (63 atoms, 5 steps) to 45 s (63 atoms, 7 steps) on 16 vCPUs (AMD EPYC), summing to 2.1 min.", "r²SCAN single point, 7 runs (63 atoms): from 20 s (16 k-points) to 37 s (2×2×2 k-mesh, spin-polarised) on 16 vCPUs (AMD EPYC), summing to 3.5 min.", "r²SCAN single point, 3 runs: from 7 s (8 atoms, 128 k-points) to 40 s (63 atoms, 2×2×2 k-mesh) on 4 vCPUs (AMD EPYC), summing to 54 s.", "Together these used 1.7 vCPU-hours.", "Its runs, timed or not, include those on the perfect crystal, but not any shared ones behind its element's energy."]}}